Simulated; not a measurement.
{"material": "amorphous Al₅₀Si₅₀ oxynitride with 10% N", "nominal_atomic_percent": {"Al": 18.75, "N": 6.25, "O": 56.25, "Si": 18.75}, "how_its_cells_were_made": "The learned potential PET-MAD-S 1.6 cooled 6 melts of about 96 atoms (starting temperature 3900 to 4400 K) at 86 to 98 K/ps, with its pressure corrected to DFT's, to 45% of their starting temperature, and then to 300 K in a few ps. VASP, in r²SCAN+rVV10 without spin, then relaxed each glass's atoms and volume at 0 K. Springs kept the hot anions from pairing. So fast a quench leaves more disorder than a real glass has, and the composition may really crystallise or unmix.", "cell": "Number 3 of 6. One cell's values scatter about the glass's.", "atoms_in_the_cell": {"Al": 18, "N": 6, "O": 54, "Si": 18}, "structure": {"method": "A learned potential's quench, last relaxed in r²SCAN+rVV10 by our DFT code.", "cubic_cell_side_angstrom": 10.414, "positions_angstrom": {"Al": [[1.16, 9.74, 2.06], [4.37, 7.03, 2.65], [3.67, 4.51, 1.07], [3.24, 3.7, 5.67], [0.23, 0.81, 5.25], [1.79, 3.19, 2.41], [8.95, 3.82, 1.96], [8.22, 4.62, 8.47], [0.93, 1.48, 10.0], [8.94, 6.61, 2.58], [7.71, 1.27, 0.5], [10.06, 1.45, 2.45], [1.23, 7.9, 9.9], [7.87, 7.41, 7.25], [0.78, 3.19, 7.65], [8.45, 9.13, 1.95], [9.8, 8.59, 4.79], [3.07, 10.14, 10.4]], "N": [[5.1, 8.67, 2.39], [6.07, 7.52, 0.12], [7.21, 10.01, 1.02], [5.0, 4.54, 10.19], [1.92, 4.57, 1.28], [0.09, 7.31, 5.94]], "O": [[2.92, 8.58, 9.42], [0.94, 2.0, 1.33], [2.55, 2.83, 7.13], [6.15, 3.3, 3.03], [0.59, 9.72, 6.03], [10.22, 3.29, 3.18], [0.15, 6.18, 2.89], [0.88, 1.0, 3.66], [8.23, 8.73, 6.13], [7.96, 5.09, 2.8], [6.52, 4.22, 7.88], [1.35, 7.97, 1.31], [3.73, 0.59, 6.9], [2.79, 6.88, 3.37], [4.84, 8.81, 7.28], [4.27, 6.61, 8.67], [8.6, 8.11, 3.47], [8.48, 2.14, 1.87], [0.42, 1.39, 8.11], [5.1, 0.92, 2.96], [8.1, 8.05, 8.83], [0.93, 6.17, 9.7], [9.69, 4.88, 5.06], [8.86, 5.84, 7.35], [6.4, 6.62, 6.8], [9.22, 1.21, 9.92], [9.7, 4.53, 0.63], [6.91, 2.55, 9.95], [6.25, 0.1, 5.84], [5.46, 5.86, 3.32], [4.03, 9.66, 4.71], [3.68, 3.08, 2.28], [2.75, 1.25, 9.36], [6.79, 4.58, 5.23], [3.96, 6.33, 1.05], [4.78, 10.09, 0.03], [1.29, 10.17, 0.21], [0.92, 4.81, 6.96], [7.73, 5.6, 9.79], [0.81, 8.64, 3.57], [8.92, 0.3, 4.88], [9.81, 10.18, 1.99], [4.85, 2.41, 8.37], [0.44, 8.54, 8.46], [4.25, 2.6, 4.8], [2.5, 7.89, 6.96], [8.63, 7.5, 1.04], [8.24, 0.73, 7.4], [9.14, 3.19, 8.06], [1.9, 3.85, 4.38], [1.02, 3.42, 9.43], [0.17, 2.5, 5.81], [4.35, 4.87, 6.31], [2.91, 10.15, 2.15]], "Si": [[10.19, 5.76, 6.36], [0.93, 8.38, 6.96], [6.53, 4.75, 3.65], [5.91, 5.13, 6.52], [7.84, 10.31, 6.06], [7.68, 7.18, 10.1], [3.46, 1.74, 7.98], [5.77, 9.12, 0.86], [4.95, 6.28, 10.13], [5.77, 3.41, 9.21], [4.79, 2.44, 3.32], [3.67, 7.98, 8.06], [0.29, 3.7, 4.7], [4.73, 9.98, 6.14], [1.35, 7.24, 2.81], [0.82, 4.74, 0.05], [9.22, 1.57, 8.35], [4.25, 9.94, 3.1]]}}, "density": {"method": "The volume that VASP's r²SCAN+rVV10 gave after the learned potential's quench.", "known_error": "It was 4% from the measured density (root mean square) in 45 oxide glasses and dense films.", "g_per_cm3": 2.85}, "thermal_conductivity": {"method": "Calculated by the harmonic theory of Allen and Feldman, in r²SCAN+rVV10 without spin, by our plane-wave PAW DFT code. That relaxed the cell's atoms again at its volume, to 0.003 eV/Å, and found its force constants by perturbation theory, at 500 eV and Γ. They were interpolated to 4×4×4 wavevectors, with the long-ranged forces of the Born charges. A mode's diffusivity sums its couplings to the others by the heat flux, and we gave that sum's delta function a Gaussian's standard deviation of 1.6 meV, which is four spacings of the lower half of the modes. The modes have Bose–Einstein statistics, and the structure is frozen at every temperature. Anharmonicity, the long free paths of sound waves, any electrons' heat and a film's interfaces are left out.", "known_error": "It usually reads low, and it failed its check on films. For about 55 bulk oxide glasses at room temperature, it gave a median 0.8 of the measured value, and 0.65 to 1.1 for eight in ten. About a quarter of those were measured as diffusivities, which we multiplied by our own heat capacities. For 19 oxide and nitride films the median was 0.8 too, but that range was 0.5 to 1.6, and it predicted the changes between one laboratory's films no better than assuming none. In–Zn and In–Ga–Zn oxides read 0.45 to 0.75, and no oxide of Hf or Zr could be checked. Other temperatures are nearly unchecked, and the cold values can be much lower still, as Si₃N₄'s was at 100 K.", "at_300_k_w_per_m_k": 1.21, "along_x_y_and_z_at_300_k_w_per_m_k": [1.19, 1.27, 1.17], "by_temperature_w_per_m_k": {"100 K": 0.51, "150 K": 0.772, "200 K": 0.965, "250 K": 1.11, "300 K": 1.21, "400 K": 1.35, "500 K": 1.43, "600 K": 1.48}}, "dielectric_response": {"method": "Perturbation theory in r²SCAN+rVV10 by our DFT code, on a shifted 2×2×2 mesh, with the ions' part from the harmonic modes at Γ. One soft mode can dominate that part in a cell.", "known_error": "These weren't themselves checked against measurements. In 356 oxide cells both constants were a median 2% above those of a method in VASP, whose static constant erred by about 25% against measured oxides. That one was 1.6 to 1.8 times too high for five of nine films with much La or Zr, and only 0.4 to 0.6 of the four highest measured constants, those of Nb₂O₅, SrTa₂O₆, LaLuO₃ and a bismuth borate.", "electronic_dielectric_constant": 2.7, "static_dielectric_constant": 6.72, "mean_born_charges_e": {"Al": 2.79, "N": -2.07, "O": -1.77, "Si": 3.21}}, "run_times": ["r²SCAN+rVV10 relaxation, perturbation theory with a field and Allen–Feldman sums in our DFT code (96 atoms): 393 s on 16 vCPUs (AMD EPYC)."]}